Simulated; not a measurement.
{"formula": "LuTa7O19", "space_group": "P-6c2", "property": "piezoelectric response", "method": {"name": "r²SCAN, from the Berry phases and stresses of strained cells, the Born charges and the vibrations at Γ, at 0 K", "program": "dft", "known_error": "In our tests of r²SCAN on three crystals like wurtzite, d₃₃ was 2 to 20% from the measured one, and a soft crystal's coefficients, or those whose electrons' and atoms' parts largely cancel, can be much further off."}, "notes": ["The coefficients are the independent ones of one domain, in Voigt's notation, with x along a and y in the plane of a and b. e is for a held strain, and d for a free crystal. Both change sign in the inverted crystal.", "The values leave out spin–orbit coupling.", "The remaining notes are on the crystal's structure and ground state.", "In a wide-gap oxide of Ti, V, Nb, Ta, Mo or W, the gap in r²SCAN is typically 0 to 15% below the measured edge of absorption, by our tests.", "With spin–orbit coupling a gap in r²SCAN is usually too narrow, so it needn't be nearer the real one than the gap without."], "caution": "Some of these results are doubtful; see the notes after them.", "structure": {"cell": {"a": 6.202, "c": 19.881}, "sites": [["Lu", "2a", 0, 0, 0], ["Ta", "2c", "1/3", "2/3", 0], ["Ta", "12l", 0.0268, 0.333, 0.1556], ["O", "4g", 0, 0, 0.1314], ["O", "4h", "1/3", "2/3", 0.1654], ["O", "6k", 0.0457, 0.2909, 0.25], ["O", "12l", 0.0963, 0.3742, 0.0554], ["O", "12l", 0.4206, 0.0869, 0.6531]], "relaxed_in": "r²SCAN", "starting_structure": "a calculated one from the Materials Project"}, "values": {"largest_longitudinal_e_C_per_m2": 0.06, "largest_longitudinal_d_pC_per_N": 1.1, "largest_shear_d_pC_per_N": 2.3, "size_of_hydrostatic_d_pC_per_N": 0.0, "largest_longitudinal_g_mV_m_per_N": 4.3, "largest_thickness_coupling_k2_percent": 0.0, "largest_shear_thickness_coupling_k2_percent": 0.1, "largest_clamped_film_e31f_C_per_m2": 0.11, "largest_harvesting_figure_GPa": 0.05, "e_C_per_m2": {"e22": 0.06}, "d_pC_per_N": {"d22": 1.1}, "elastic_constants_GPa": {"C11": 293, "C12": 238, "C13": 98.0, "C33": 376, "C44": 75.0}}, "ground_state": {"method": "r²SCAN", "program": "dft", "energy_above_hull_meV_per_atom": 5, "magnetic_order": "none"}, "notes_on_the_results": {"notes": ["The longitudinal e is largest in size along the lattice's [1 −1 0], at +0.06 C/m². Of that, +0.02 comes from the electrons with the atoms held, and +0.04 from the atoms' shifts.", "A plate's most nearly longitudinal thickness vibration has a coupling k² of under 0.1%, however the plate is cut. A shear thickness vibration's k² is up to 0.1%, with the normal along a. Its motion is along (x, y, z) = (0.00, 1.00, 0.00), with an e of 0.06 C/m² in size and a stiffness at zero field of 27.5 GPa. The static permittivity along that normal is 30.2.", "In a film that its substrate holds in the plane, the transverse coefficient e₃₁,f, which is the charge on its faces for a stretch in the plane, is up to 0.11 C/m² in size, with the film's normal along the lattice's [1 −1 0]. With that normal, e₃₁,f is −0.11 C/m² for a stretch along (x, y, z) = (0.50, 0.87, 0.00), against −0.02 for one across that. Of the −0.11, −0.03 comes from the electrons with the atoms held, and −0.08 from the atoms' shifts, to which the vibration at 140 cm⁻¹ (58% Ta, 22% Lu and 20% O, by kinetic energy) gives −0.73. The harvesting figure e₃₁,f²/ε is under 0.1 GPa.", "In size, the largest longitudinal d is 1.1 pC/N, along the lattice's [1 −1 0]. The largest voltage coefficient g of a plate with electrodes on its faces, which is d over the free crystal's permittivity, both along its normal, is 4.3 mV m/N, along the lattice's [1 −1 0]. The largest shear coefficient of any cut is 2.3 pC/N in size, with the field along a, and the shear in a plane that contains the field. The crystal isn't polar, so an equal pressure on all sides gives no polarisation.", "No total e here reaches 0.1 C/m², and two programs' values can differ by 0.02 C/m², so e and the figures that follow from it are rough.", "The remaining notes are on the crystal's structure and ground state.", "The ground state's band edges weren't searched for again with spin–orbit coupling, so its gap with that may be too wide."]}, "run_times": {"this_property": ["r²SCAN DFPT Γ-point phonons, permittivity and Born charges with their ground state (54 atoms, 32 k-points, further k-points of its own for the field's response): 4.8 min on 16 vCPUs (AMD EPYC).", "r²SCAN single point with Berry-phase polarisation, 3 runs (54 atoms, 32 k-points): 47 to 48 s each on 4 vCPUs (AMD EPYC), summing to 2.4 min.", "r²SCAN single point with Berry-phase polarisation, 2 runs (54 atoms, 32 k-points): 27 to 30 s each on 16 vCPUs (AMD EPYC).", "Together these used 1.7 vCPU-hours."]}}